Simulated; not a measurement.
{"material": "amorphous Ga₀.₉Sc₀.₁O₀.₉₁N₀.₃₉ on 4H-SiC", "family": "amorphous insulators on GaN and silicon carbide", "design": {"channel": "4H-SiC", "host": "Ga", "guest": "Sc", "share": 0.1, "nitrogen": 0.3}, "what": "one periodic stack of amorphous Ga₀.₉Sc₀.₁O₀.₉₁N₀.₃₉ and 4H-SiC(0001), with two interfaces", "formula": "Ga46Sc5C120H24N23O54Si120", "method": "Quenched from the melt with the learned potential PET-MAD, and partly relaxed in r²SCAN with the channel's inner planes held. The barriers use this stack's line-up, HSE06 edges for the channel, and dielectric-dependent PBE0 edges for the vibrating glass. The channel is two mirrored halves, whose backs are capped with hydrogen and face each other across a gap.", "check_against_measurements": {"summary": "Barriers for holes were compared with 18 photoemission values from three groups, mostly of simple oxides on GaN. A change of insulator within one group's values was 0.63 eV off, against 1.03 eV for predicting no change, but among the metal oxides alone it was hardly better than predicting no change. Barriers for electrons failed the same check (1.6 eV off, no better than no change), and oxynitrides, the interface's own dipole and the other properties are unchecked.", "properties": {"barrier for holes": {"bar": "missed, with an error in a change of 0.63 eV, where 0.5 was allowed and predicting no change gives 1.03", "least_change_taken_as_resolved": "0.65 eV"}}, "failed": {"barrier for electrons": "an error in a change of 1.63 eV, against a bar of 0.50 and 1.60 for predicting no change"}}, "known_limit": "Against 12 measured cases on GaN and SiC, ten of this method's conduction edges were within about 0.8 eV, as often high as low. MgO's was about 3 eV too low, and that of an oxide of Al and Ti 1.5 eV too high. So a change in the barrier for electrons between insulators was no better than predicting none.", "caveats": ["By our own rule, a cell is partly crystallised if its cations' strongest Bragg peak is over half a perfect crystal's. Glassy ones have 0.15 to 0.4 of it, and some lie between.", "The hybrid's gaps of these glasses can miss those of real films by about 2 eV either way. Silica's is 9.9 eV against a measured 8.9 (Afanas'ev and Stesmans, 2000), and MgO's barriers on GaN are 2.3 eV for holes and 0.1 for electrons, against a measured 1.2 and 2.8 (Supardan and colleagues, 2019)."], "quench_ps": 14.1, "partly_crystallised": false, "strongest_bragg_peak_of_the_cations": 0.281, "barriers_ev": {"electrons": -0.48, "holes": 0.92}, "r2scan_gap_at_one_k_point_ev": 2.222, "largest_force_left_ev_angstrom": 0.053, "structure_from_learned_potential": {"lattice_angstrom": [[9.228, 5.328, 0.0], [-9.228, 5.328, 0.0], [0.0, 0.0, 45.134]], "sites_fractional": [["Si", 0.9967, 0.4996, 0.6068], ["Si", 0.1631, 0.8356, 0.6061], ["Si", 0.9979, 0.9992, 0.6067], ["Si", 0.1641, 0.3331, 0.608], ["Si", 0.3279, 0.6652, 0.6085], ["Si", 0.3333, 0.1683, 0.6083], ["Si", 0.4969, 0.4985, 0.6081], ["Si", 0.6627, 0.834, 0.6073], ["Si", 0.4974, 0.0009, 0.606], ["Si", 0.6645, 0.3331, 0.6062], ["Si", 0.8271, 0.6646, 0.6075], ["Si", 0.8311, 0.1668, 0.6087], ["C", 0.1637, 0.6663, 0.5932], ["C", 0.3319, 0.0023, 0.5928], ["C", 0.1657, 0.1675, 0.5938], ["C", 0.3307, 0.4996, 0.5943], ["C", 0.4955, 0.8319, 0.5936], ["C", 0.4982, 0.334, 0.5934], ["C", 0.6616, 0.6661, 0.5937], ["C", 0.8308, 0.0004, 0.5938], ["C", 0.6659, 0.1669, 0.5931], ["C", 0.8308, 0.4997, 0.593], ["C", 0.9945, 0.8318, 0.5927], ["C", 0.9979, 0.3326, 0.5939], ["Si", 0.1664, 0.6665, 0.5515], ["Si", 0.3331, 0.0007, 0.5513], ["Si", 0.1667, 0.1669, 0.5517], ["Si", 0.3329, 0.5, 0.5519], ["Si", 0.4989, 0.8326, 0.5516], ["Si", 0.4994, 0.3334, 0.5515], ["Si", 0.6657, 0.6665, 0.5517], ["Si", 0.8328, 0.0001, 0.5517], ["Si", 0.6668, 0.1667, 0.5514], ["Si", 0.8331, 0.5002, 0.5513], ["Si", 0.9988, 0.8329, 0.5513], ["Si", 0.9996, 0.3329, 0.5517], ["C", 0.1667, 0.5, 0.5376], ["C", 0.3333, 0.8333, 0.5376], ["C", 0.1667, 1.0, 0.5376], ["C", 0.3333, 0.3333, 0.5376], ["C", 0.5, 0.6667, 0.5376], ["C", 0.5, 0.1667, 0.5376], ["C", 0.6667, 0.5, 0.5376], ["C", 0.8333, 0.8333, 0.5376], ["C", 0.6667, 1.0, 0.5376], ["C", 0.8333, 0.3333, 0.5376], ["C", 0.0, 0.6667, 0.5376], ["C", 0.0, 0.1667, 0.5376], ["Si", 0.1667, 0.5, 0.4956], ["Si", 0.3333, 0.8333, 0.4956], ["Si", 0.1667, 1.0, 0.4956], ["Si", 0.3333, 0.3333, 0.4956], ["Si", 0.5, 0.6667, 0.4956], ["Si", 0.5, 0.1667, 0.4956], ["Si", 0.6667, 0.5, 0.4956], ["Si", 0.8333, 0.8333, 0.4956], ["Si", 0.6667, 1.0, 0.4956], ["Si", 0.8333, 0.3333, 0.4956], ["Si", 0.0, 0.6667, 0.4956], ["Si", 0.0, 0.1667, 0.4956], ["C", 0.1667, 0.6667, 0.4816], ["C", 0.3333, 0.0, 0.4816], ["C", 0.1667, 0.1667, 0.4816], ["C", 0.3333, 0.5, 0.4816], ["C", 0.5, 0.8333, 0.4816], ["C", 0.5, 0.3333, 0.4816], ["C", 0.6667, 0.6667, 0.4816], ["C", 0.8333, 0.0, 0.4816], ["C", 0.6667, 0.1667, 0.4816], ["C", 0.8333, 0.5, 0.4816], ["C", 0.0, 0.8333, 0.4816], ["C", 0.0, 0.3333, 0.4816], ["Si", 0.1667, 0.6667, 0.4398], ["Si", 0.3333, 0.0, 0.4398], ["Si", 0.1667, 0.1667, 0.4398], ["Si", 0.3333, 0.5, 0.4398], ["Si", 0.5, 0.8333, 0.4398], ["Si", 0.5, 0.3333, 0.4398], ["Si", 0.6667, 0.6667, 0.4398], ["Si", 0.8333, 0.0, 0.4398], ["Si", 0.6667, 0.1667, 0.4398], ["Si", 0.8333, 0.5, 0.4398], ["Si", 0.0, 0.8333, 0.4398], ["Si", 0.0, 0.3333, 0.4398], ["C", 1.0, 0.5, 0.426], ["C", 0.1667, 0.8333, 0.426], ["C", 0.0, 0.0, 0.426], ["C", 0.1667, 0.3333, 0.426], ["C", 0.3333, 0.6667, 0.426], ["C", 0.3333, 0.1667, 0.426], ["C", 0.5, 0.5, 0.426], ["C", 0.6667, 0.8333, 0.426], ["C", 0.5, 1.0, 0.426], ["C", 0.6667, 0.3333, 0.426], ["C", 0.8333, 0.6667, 0.426], ["C", 0.8333, 0.1667, 0.426], ["Si", 1.0, 0.5, 0.384], ["Si", 0.1667, 0.8333, 0.384], ["Si", 0.0, 0.0, 0.384], ["Si", 0.1667, 0.3333, 0.384], ["Si", 0.3333, 0.6667, 0.384], ["Si", 0.3333, 0.1667, 0.384], ["Si", 0.5, 0.5, 0.384], ["Si", 0.6667, 0.8333, 0.384], ["Si", 0.5, 1.0, 0.384], ["Si", 0.6667, 0.3333, 0.384], ["Si", 0.8333, 0.6667, 0.384], ["Si", 0.8333, 0.1667, 0.384], ["C", 0.1667, 0.6667, 0.3701], ["C", 0.3333, 0.0, 0.3701], ["C", 0.1667, 0.1667, 0.3701], ["C", 0.3333, 0.5, 0.3701], ["C", 0.5, 0.8333, 0.3701], ["C", 0.5, 0.3333, 0.3701], ["C", 0.6667, 0.6667, 0.3701], ["C", 0.8333, 0.0, 0.3701], ["C", 0.6667, 0.1667, 0.3701], ["C", 0.8333, 0.5, 0.3701], ["C", 0.0, 0.8333, 0.3701], ["C", 0.0, 0.3333, 0.3701], ["H", 0.1667, 0.6667, 0.3463], ["H", 0.3333, 0.0, 0.3463], ["H", 0.1667, 0.1667, 0.3463], ["H", 0.3333, 0.5, 0.3463], ["H", 0.5, 0.8333, 0.3463], ["H", 0.5, 0.3333, 0.3463], ["H", 0.6667, 0.6667, 0.3463], ["H", 0.8333, 0.0, 0.3463], ["H", 0.6667, 0.1667, 0.3463], ["H", 0.8333, 0.5, 0.3463], ["H", 0.0, 0.8333, 0.3463], ["H", 0.0, 0.3333, 0.3463], ["Si", 0.0028, 0.5049, 0.9999], ["Si", 0.1688, 0.8406, 0.0009], ["Si", 0.0052, 0.0041, 0.9993], ["Si", 0.169, 0.3381, 0.9995], ["Si", 0.3402, 0.6731, 0.9992], ["Si", 0.3332, 0.1709, 0.9995], ["Si", 0.504, 0.5103, 0.0002], ["Si", 0.6727, 0.8416, 0.0006], ["Si", 0.5018, 0.0054, 0.9999], ["Si", 0.6713, 0.3386, 0.0008], ["Si", 0.8381, 0.6726, 0.9996], ["Si", 0.8362, 0.1725, 0.0008], ["C", 0.1711, 0.6716, 0.0125], ["C", 0.3356, 0.0057, 0.0141], ["C", 0.1693, 0.1716, 0.0139], ["C", 0.3354, 0.5058, 0.0137], ["C", 0.5036, 0.8384, 0.0134], ["C", 0.5021, 0.3386, 0.0131], ["C", 0.6716, 0.6739, 0.0139], ["C", 0.8385, 0.0065, 0.0136], ["C", 0.6692, 0.1705, 0.0143], ["C", 0.8375, 0.5051, 0.014], ["C", 0.0021, 0.8372, 0.0143], ["C", 0.0027, 0.3387, 0.0135], ["Si", 0.1674, 0.6672, 0.0555], ["Si", 0.3336, 0.0015, 0.0558], ["Si", 0.1673, 0.1674, 0.0556], ["Si", 0.3337, 0.501, 0.0556], ["Si", 0.5004, 0.8338, 0.0557], ["Si", 0.4999, 0.334, 0.0555], ["Si", 0.6676, 0.6678, 0.0558], ["Si", 0.8344, 0.001, 0.0558], ["Si", 0.667, 0.1672, 0.056], ["Si", 0.8341, 0.5008, 0.0558], ["Si", 0.0001, 0.834, 0.0559], ["Si", 0.0004, 0.3342, 0.0557], ["C", 0.1667, 0.5, 0.0696], ["C", 0.3333, 0.8333, 0.0696], ["C", 0.1667, 1.0, 0.0696], ["C", 0.3333, 0.3333, 0.0696], ["C", 0.5, 0.6667, 0.0696], ["C", 0.5, 0.1667, 0.0696], ["C", 0.6667, 0.5, 0.0696], ["C", 0.8333, 0.8333, 0.0696], ["C", 0.6667, 1.0, 0.0696], ["C", 0.8333, 0.3333, 0.0696], ["C", 0.0, 0.6667, 0.0696], ["C", 0.0, 0.1667, 0.0696], ["Si", 0.1667, 0.5, 0.1116], ["Si", 0.3333, 0.8333, 0.1116], ["Si", 0.1667, 1.0, 0.1116], ["Si", 0.3333, 0.3333, 0.1116], ["Si", 0.5, 0.6667, 0.1116], ["Si", 0.5, 0.1667, 0.1116], ["Si", 0.6667, 0.5, 0.1116], ["Si", 0.8333, 0.8333, 0.1116], ["Si", 0.6667, 1.0, 0.1116], ["Si", 0.8333, 0.3333, 0.1116], ["Si", 0.0, 0.6667, 0.1116], ["Si", 0.0, 0.1667, 0.1116], ["C", 0.1667, 0.6667, 0.1255], ["C", 0.3333, 0.0, 0.1255], ["C", 0.1667, 0.1667, 0.1255], ["C", 0.3333, 0.5, 0.1255], ["C", 0.5, 0.8333, 0.1255], ["C", 0.5, 0.3333, 0.1255], ["C", 0.6667, 0.6667, 0.1255], ["C", 0.8333, 0.0, 0.1255], ["C", 0.6667, 0.1667, 0.1255], ["C", 0.8333, 0.5, 0.1255], ["C", 0.0, 0.8333, 0.1255], ["C", 0.0, 0.3333, 0.1255], ["Si", 0.1667, 0.6667, 0.1674], ["Si", 0.3333, 0.0, 0.1674], ["Si", 0.1667, 0.1667, 0.1674], ["Si", 0.3333, 0.5, 0.1674], ["Si", 0.5, 0.8333, 0.1674], ["Si", 0.5, 0.3333, 0.1674], ["Si", 0.6667, 0.6667, 0.1674], ["Si", 0.8333, 0.0, 0.1674], ["Si", 0.6667, 0.1667, 0.1674], ["Si", 0.8333, 0.5, 0.1674], ["Si", 0.0, 0.8333, 0.1674], ["Si", 0.0, 0.3333, 0.1674], ["C", 1.0, 0.5, 0.1812], ["C", 0.1667, 0.8333, 0.1812], ["C", 0.0, 0.0, 0.1812], ["C", 0.1667, 0.3333, 0.1812], ["C", 0.3333, 0.6667, 0.1812], ["C", 0.3333, 0.1667, 0.1812], ["C", 0.5, 0.5, 0.1812], ["C", 0.6667, 0.8333, 0.1812], ["C", 0.5, 1.0, 0.1812], ["C", 0.6667, 0.3333, 0.1812], ["C", 0.8333, 0.6667, 0.1812], ["C", 0.8333, 0.1667, 0.1812], ["Si", 1.0, 0.5, 0.2231], ["Si", 0.1667, 0.8333, 0.2231], ["Si", 0.0, 0.0, 0.2231], ["Si", 0.1667, 0.3333, 0.2231], ["Si", 0.3333, 0.6667, 0.2231], ["Si", 0.3333, 0.1667, 0.2231], ["Si", 0.5, 0.5, 0.2231], ["Si", 0.6667, 0.8333, 0.2231], ["Si", 0.5, 1.0, 0.2231], ["Si", 0.6667, 0.3333, 0.2231], ["Si", 0.8333, 0.6667, 0.2231], ["Si", 0.8333, 0.1667, 0.2231], ["C", 0.1667, 0.6667, 0.2371], ["C", 0.3333, 0.0, 0.2371], ["C", 0.1667, 0.1667, 0.2371], ["C", 0.3333, 0.5, 0.2371], ["C", 0.5, 0.8333, 0.2371], ["C", 0.5, 0.3333, 0.2371], ["C", 0.6667, 0.6667, 0.2371], ["C", 0.8333, 0.0, 0.2371], ["C", 0.6667, 0.1667, 0.2371], ["C", 0.8333, 0.5, 0.2371], ["C", 0.0, 0.8333, 0.2371], ["C", 0.0, 0.3333, 0.2371], ["H", 0.1667, 0.6667, 0.2608], ["H", 0.3333, 0.0, 0.2608], ["H", 0.1667, 0.1667, 0.2608], ["H", 0.3333, 0.5, 0.2608], ["H", 0.5, 0.8333, 0.2608], ["H", 0.5, 0.3333, 0.2608], ["H", 0.6667, 0.6667, 0.2608], ["H", 0.8333, 0.0, 0.2608], ["H", 0.6667, 0.1667, 0.2608], ["H", 0.8333, 0.5, 0.2608], ["H", 0.0, 0.8333, 0.2608], ["H", 0.0, 0.3333, 0.2608], ["Ga", 0.8402, 0.3409, 0.9432], ["Ga", 0.2984, 0.6636, 0.7639], ["O", 0.5325, 0.3529, 0.7479], ["O", 0.8148, 0.3481, 0.6917], ["O", 0.3566, 0.392, 0.9074], ["N", 0.9226, 0.3361, 0.7937], ["O", 0.3651, 0.0112, 0.8036], ["O", 0.3325, 0.5071, 0.7537], ["Sc", 0.1761, 0.686, 0.9395], ["O", 0.3375, 0.0132, 0.7477], ["Ga", 0.5288, 0.7311, 0.9388], ["Ga", 0.9614, 0.5234, 0.7863], ["O", 0.1187, 0.8398, 0.8421], ["Ga", 0.1596, 0.0039, 0.9406], ["N", 0.6756, 0.7099, 0.7607], ["O", 0.875, 0.4922, 0.7456], ["Ga", 0.6656, 0.6615, 0.6737], ["O", 0.2058, 0.8659, 0.9107], ["O", 0.665, 0.3332, 0.6431], ["O", 0.9995, 0.9982, 0.6432], ["Sc", 0.0656, 0.2684, 0.8012], ["Ga", 0.8135, 0.9858, 0.8231], ["N", 0.6978, 0.8724, 0.8553], ["N", 0.8412, 0.5984, 0.8056], ["O", 0.9823, 0.1477, 0.6913], ["O", 0.0275, 0.5653, 0.8516], ["N", 0.1686, 0.6827, 0.7925], ["Ga", 0.8316, 0.51, 0.6683], ["O", 0.4681, 0.8321, 0.7527], ["O", 0.6811, 0.8609, 0.9635], ["N", 0.1272, 0.4512, 0.6994], ["Ga", 0.1625, 0.6857, 0.6637], ["O", 0.0665, 0.2117, 0.7536], ["O", 0.6246, 0.6786, 0.9109], ["O", 0.8286, 0.835, 0.688], ["N", 0.3884, 0.8373, 0.85], ["O", 0.8402, 0.1771, 0.9633], ["Ga", 0.5134, 0.0075, 0.8237], ["N", 0.4356, 0.5562, 0.8602], ["N", 0.8179, 0.6581, 0.6454], ["Ga", 0.8147, 0.9947, 0.6738], ["Ga", 0.325, 0.9999, 0.6656], ["O", 0.6544, 0.4798, 0.6916], ["O", 0.1669, 0.8447, 0.9645], ["N", 0.6771, 0.3411, 0.9622], ["O", 0.6425, 0.9886, 0.6907], ["Ga", 0.6885, 0.0075, 0.8837], ["O", 0.6606, 0.1783, 0.7438], ["O", 0.6101, 0.1045, 0.8625], ["Ga", 0.5425, 0.4973, 0.8852], ["O", 0.1627, 0.3338, 0.6451], ["O", 0.5174, 0.1728, 0.6912], ["N", 0.331, 0.1719, 0.9594], ["Ga", 0.4887, 0.8202, 0.6701], ["N", 0.0113, 0.6697, 0.6912], ["Sc", 0.4054, 0.9429, 0.8908], ["Ga", 0.4985, 0.3265, 0.6692], ["O", 0.5254, 0.8731, 0.9101], ["Ga", 0.7406, 0.199, 0.7814], ["Ga", 0.3381, 0.3537, 0.9468], ["Ga", 0.5052, 0.1735, 0.9469], ["O", 0.183, 0.6956, 0.736], ["O", 0.6024, 0.2474, 0.7998], ["Ga", 0.9837, 0.8243, 0.6657], ["O", 0.4926, 0.4901, 0.6451], ["O", 0.3087, 0.3418, 0.6961], ["N", 0.8273, 0.1672, 0.6472], ["Ga", 0.4204, 0.182, 0.7762], ["Ga", 0.082, 0.0518, 0.7661], ["N", 0.1607, 0.8426, 0.6435], ["Ga", 0.2183, 0.8763, 0.7789], ["Ga", 0.5236, 0.5189, 0.759], ["N", 0.8917, 0.7348, 0.8799], ["O", 0.8357, 0.6654, 0.9635], ["O", 0.9947, 0.5002, 0.6438], ["Ga", 0.8538, 0.7538, 0.7768], ["N", 0.0056, 0.0019, 0.9616], ["N", 0.3397, 0.1725, 0.6468], ["Ga", 0.0859, 0.8802, 0.8809], ["Ga", 0.9229, 0.6695, 0.8437], ["O", 0.1756, 0.3435, 0.9634], ["N", 0.0472, 0.8604, 0.758], ["Ga", 0.69, 0.3547, 0.7265], ["Ga", 0.0239, 0.5346, 0.7182], ["Ga", 0.003, 0.4466, 0.8828], ["O", 0.4943, 0.1465, 0.907], ["O", 0.0048, 0.5051, 0.9623], ["Ga", 0.2752, 0.4814, 0.8863], ["O", 0.911, 0.9469, 0.7932], ["N", 0.6707, 0.0077, 0.8], ["Ga", 0.5028, 0.7491, 0.8464], ["O", 0.156, 0.9783, 0.6932], ["O", 0.636, 0.4371, 0.9102], ["Ga", 0.9839, 0.3108, 0.6723], ["O", 0.4685, 0.6953, 0.8053], ["O", 0.619, 0.4024, 0.8562], ["N", 0.8328, 0.3303, 0.9024], ["N", 0.3187, 0.6618, 0.6474], ["Ga", 0.6547, 0.4283, 0.8153], ["O", 0.0915, 0.3316, 0.8817], ["O", 0.9818, 0.1298, 0.8402], ["O", 0.6568, 0.837, 0.644], ["Ga", 0.0216, 0.1365, 0.8806], ["Ga", 0.3895, 0.4995, 0.8191], ["Ga", 0.6072, 0.8279, 0.7765], ["Ga", 0.3185, 0.5067, 0.6733], ["Ga", 0.8599, 0.0226, 0.9451], ["O", 0.132, 0.0585, 0.8976], ["Ga", 0.2035, 0.72, 0.8337], ["O", 0.2033, 0.4425, 0.8188], ["O", 0.4996, 0.0052, 0.6427], ["Sc", 0.4925, 0.9958, 0.7251], ["Ga", 0.6655, 0.1649, 0.6682], ["Ga", 0.1906, 0.3575, 0.728], ["Sc", 0.1594, 0.1557, 0.6738], ["Ga", 0.6729, 0.5201, 0.9463], ["O", 0.5003, 0.0134, 0.964], ["O", 0.4988, 0.6613, 0.689], ["N", 0.848, 0.0172, 0.9038], ["O", 0.2485, 0.1771, 0.7861], ["Ga", 0.1205, 0.8294, 0.7211], ["O", 0.5007, 0.4434, 0.7998], ["O", 0.3498, 0.8663, 0.69], ["N", 0.5062, 0.5244, 0.962], ["Ga", 0.7777, 0.8142, 0.8872], ["O", 0.3502, 0.6875, 0.9613], ["O", 0.1897, 0.5839, 0.9033], ["Ga", 0.6545, 0.2948, 0.8856]]}, "structure_after_r2scan": {"lattice_angstrom": [[9.228, 5.328, 0.0], [-9.228, 5.328, 0.0], [0.0, 0.0, 45.134]], "sites_fractional": [["Si", 0.9962, 0.4961, 0.607], ["Si", 0.1634, 0.8327, 0.6064], ["Si", 0.9976, 0.9959, 0.6065], ["Si", 0.1639, 0.3299, 0.6078], ["Si", 0.3279, 0.6613, 0.6082], ["Si", 0.3339, 0.1655, 0.6083], ["Si", 0.4965, 0.4956, 0.608], ["Si", 0.6633, 0.831, 0.607], ["Si", 0.4972, 0.997, 0.6058], ["Si", 0.6644, 0.3301, 0.6065], ["Si", 0.8281, 0.6616, 0.6079], ["Si", 0.8308, 0.1635, 0.6087], ["C", 0.1634, 0.6635, 0.5934], ["C", 0.3319, 0.9991, 0.5929], ["C", 0.1655, 0.1646, 0.5939], ["C", 0.3306, 0.4965, 0.5941], ["C", 0.4958, 0.8289, 0.5935], ["C", 0.4988, 0.3319, 0.5935], ["C", 0.6625, 0.6635, 0.5939], ["C", 0.8311, 0.9979, 0.5937], ["C", 0.6654, 0.164, 0.5933], ["C", 0.8309, 0.4968, 0.5932], ["C", 0.9952, 0.8292, 0.5928], ["C", 0.9977, 0.3301, 0.594], ["Si", 0.1662, 0.6659, 0.5516], ["Si", 0.3331, 0.0002, 0.5514], ["Si", 0.1667, 0.1664, 0.5518], ["Si", 0.3329, 0.4994, 0.5518], ["Si", 0.4988, 0.832, 0.5515], ["Si", 0.4996, 0.333, 0.5516], ["Si", 0.6659, 0.666, 0.5518], ["Si", 0.8329, 0.9998, 0.5517], ["Si", 0.6668, 0.1663, 0.5515], ["Si", 0.8331, 0.4997, 0.5515], ["Si", 0.9988, 0.8323, 0.5514], ["Si", 0.9995, 0.3325, 0.5518], ["C", 0.1667, 0.5, 0.5376], ["C", 0.3333, 0.8333, 0.5376], ["C", 0.1667, 1.0, 0.5376], ["C", 0.3333, 0.3333, 0.5376], ["C", 0.5, 0.6667, 0.5376], ["C", 0.5, 0.1667, 0.5376], ["C", 0.6667, 0.5, 0.5376], ["C", 0.8333, 0.8333, 0.5376], ["C", 0.6667, 1.0, 0.5376], ["C", 0.8333, 0.3333, 0.5376], ["C", 0.0, 0.6667, 0.5376], ["C", 0.0, 0.1667, 0.5376], ["Si", 0.1667, 0.5, 0.4956], ["Si", 0.3333, 0.8333, 0.4956], ["Si", 0.1667, 1.0, 0.4956], ["Si", 0.3333, 0.3333, 0.4956], ["Si", 0.5, 0.6667, 0.4956], ["Si", 0.5, 0.1667, 0.4956], ["Si", 0.6667, 0.5, 0.4956], ["Si", 0.8333, 0.8333, 0.4956], ["Si", 0.6667, 1.0, 0.4956], ["Si", 0.8333, 0.3333, 0.4956], ["Si", 0.0, 0.6667, 0.4956], ["Si", 0.0, 0.1667, 0.4956], ["C", 0.1667, 0.6667, 0.4816], ["C", 0.3333, 0.0, 0.4816], ["C", 0.1667, 0.1667, 0.4816], ["C", 0.3333, 0.5, 0.4816], ["C", 0.5, 0.8333, 0.4816], ["C", 0.5, 0.3333, 0.4816], ["C", 0.6667, 0.6667, 0.4816], ["C", 0.8333, 0.0, 0.4816], ["C", 0.6667, 0.1667, 0.4816], ["C", 0.8333, 0.5, 0.4816], ["C", 0.0, 0.8333, 0.4816], ["C", 0.0, 0.3333, 0.4816], ["Si", 0.1667, 0.6667, 0.4398], ["Si", 0.3333, 0.0, 0.4398], ["Si", 0.1667, 0.1667, 0.4398], ["Si", 0.3333, 0.5, 0.4398], ["Si", 0.5, 0.8333, 0.4398], ["Si", 0.5, 0.3333, 0.4398], ["Si", 0.6667, 0.6667, 0.4398], ["Si", 0.8333, 0.0, 0.4398], ["Si", 0.6667, 0.1667, 0.4398], ["Si", 0.8333, 0.5, 0.4398], ["Si", 0.0, 0.8333, 0.4398], ["Si", 0.0, 0.3333, 0.4398], ["C", 1.0, 0.5, 0.426], ["C", 0.1667, 0.8333, 0.426], ["C", 0.0, 0.0, 0.426], ["C", 0.1667, 0.3333, 0.426], ["C", 0.3333, 0.6667, 0.426], ["C", 0.3333, 0.1667, 0.426], ["C", 0.5, 0.5, 0.426], ["C", 0.6667, 0.8333, 0.426], ["C", 0.5, 1.0, 0.426], ["C", 0.6667, 0.3333, 0.426], ["C", 0.8333, 0.6667, 0.426], ["C", 0.8333, 0.1667, 0.426], ["Si", 1.0, 0.5, 0.384], ["Si", 0.1667, 0.8333, 0.384], ["Si", 0.0, 0.0, 0.384], ["Si", 0.1667, 0.3333, 0.384], ["Si", 0.3333, 0.6667, 0.384], ["Si", 0.3333, 0.1667, 0.384], ["Si", 0.5, 0.5, 0.384], ["Si", 0.6667, 0.8333, 0.384], ["Si", 0.5, 1.0, 0.384], ["Si", 0.6667, 0.3333, 0.384], ["Si", 0.8333, 0.6667, 0.384], ["Si", 0.8333, 0.1667, 0.384], ["C", 0.1667, 0.6667, 0.3701], ["C", 0.3333, 0.0, 0.3701], ["C", 0.1667, 0.1667, 0.3701], ["C", 0.3333, 0.5, 0.3701], ["C", 0.5, 0.8333, 0.3701], ["C", 0.5, 0.3333, 0.3701], ["C", 0.6667, 0.6667, 0.3701], ["C", 0.8333, 0.0, 0.3701], ["C", 0.6667, 0.1667, 0.3701], ["C", 0.8333, 0.5, 0.3701], ["C", 0.0, 0.8333, 0.3701], ["C", 0.0, 0.3333, 0.3701], ["H", 0.1667, 0.6667, 0.3463], ["H", 0.3333, 0.0, 0.3463], ["H", 0.1667, 0.1667, 0.3463], ["H", 0.3333, 0.5, 0.3463], ["H", 0.5, 0.8333, 0.3463], ["H", 0.5, 0.3333, 0.3463], ["H", 0.6667, 0.6667, 0.3463], ["H", 0.8333, 0.0, 0.3463], ["H", 0.6667, 0.1667, 0.3463], ["H", 0.8333, 0.5, 0.3463], ["H", 0.0, 0.8333, 0.3463], ["H", 0.0, 0.3333, 0.3463], ["Si", 0.001, 0.5013, 0.9995], ["Si", 0.1674, 0.8374, 0.9995], ["Si", 0.003, 0.0019, 0.9999], ["Si", 0.1682, 0.3354, 0.9994], ["Si", 0.3394, 0.6702, 0.9991], ["Si", 0.3329, 0.1676, 0.9999], ["Si", 0.5032, 0.5071, 0.0002], ["Si", 0.6712, 0.8381, 0.0008], ["Si", 0.5011, 0.002, 0.9998], ["Si", 0.6701, 0.335, 0.0006], ["Si", 0.8363, 0.6693, 0.9992], ["Si", 0.8346, 0.1683, 0.0008], ["C", 0.1698, 0.6692, 0.0119], ["C", 0.3341, 0.0018, 0.0138], ["C", 0.1686, 0.1693, 0.0141], ["C", 0.3347, 0.5032, 0.0138], ["C", 0.5026, 0.8357, 0.0135], ["C", 0.5016, 0.3361, 0.0132], ["C", 0.6704, 0.6711, 0.0139], ["C", 0.8363, 0.0032, 0.014], ["C", 0.6684, 0.1676, 0.0143], ["C", 0.8364, 0.5025, 0.0139], ["C", 0.0016, 0.8345, 0.0139], ["C", 0.0016, 0.3356, 0.0134], ["Si", 0.1671, 0.667, 0.0552], ["Si", 0.3331, 0.0004, 0.0556], ["Si", 0.1672, 0.167, 0.0557], ["Si", 0.3335, 0.5006, 0.0556], ["Si", 0.5002, 0.8334, 0.0556], ["Si", 0.4999, 0.3336, 0.0555], ["Si", 0.6674, 0.6674, 0.0557], ["Si", 0.8339, 0.0004, 0.0559], ["Si", 0.6669, 0.1667, 0.0559], ["Si", 0.8339, 0.5004, 0.0557], ["Si", 0.0002, 0.8333, 0.0556], ["Si", 0.0002, 0.3337, 0.0556], ["C", 0.1667, 0.5, 0.0696], ["C", 0.3333, 0.8333, 0.0696], ["C", 0.1667, 1.0, 0.0696], ["C", 0.3333, 0.3333, 0.0696], ["C", 0.5, 0.6667, 0.0696], ["C", 0.5, 0.1667, 0.0696], ["C", 0.6667, 0.5, 0.0696], ["C", 0.8333, 0.8333, 0.0696], ["C", 0.6667, 1.0, 0.0696], ["C", 0.8333, 0.3333, 0.0696], ["C", 0.0, 0.6667, 0.0696], ["C", 0.0, 0.1667, 0.0696], ["Si", 0.1667, 0.5, 0.1116], ["Si", 0.3333, 0.8333, 0.1116], ["Si", 0.1667, 1.0, 0.1116], ["Si", 0.3333, 0.3333, 0.1116], ["Si", 0.5, 0.6667, 0.1116], ["Si", 0.5, 0.1667, 0.1116], ["Si", 0.6667, 0.5, 0.1116], ["Si", 0.8333, 0.8333, 0.1116], ["Si", 0.6667, 1.0, 0.1116], ["Si", 0.8333, 0.3333, 0.1116], ["Si", 0.0, 0.6667, 0.1116], ["Si", 0.0, 0.1667, 0.1116], ["C", 0.1667, 0.6667, 0.1255], ["C", 0.3333, 0.0, 0.1255], ["C", 0.1667, 0.1667, 0.1255], ["C", 0.3333, 0.5, 0.1255], ["C", 0.5, 0.8333, 0.1255], ["C", 0.5, 0.3333, 0.1255], ["C", 0.6667, 0.6667, 0.1255], ["C", 0.8333, 0.0, 0.1255], ["C", 0.6667, 0.1667, 0.1255], ["C", 0.8333, 0.5, 0.1255], ["C", 0.0, 0.8333, 0.1255], ["C", 0.0, 0.3333, 0.1255], ["Si", 0.1667, 0.6667, 0.1674], ["Si", 0.3333, 0.0, 0.1674], ["Si", 0.1667, 0.1667, 0.1674], ["Si", 0.3333, 0.5, 0.1674], ["Si", 0.5, 0.8333, 0.1674], ["Si", 0.5, 0.3333, 0.1674], ["Si", 0.6667, 0.6667, 0.1674], ["Si", 0.8333, 0.0, 0.1674], ["Si", 0.6667, 0.1667, 0.1674], ["Si", 0.8333, 0.5, 0.1674], ["Si", 0.0, 0.8333, 0.1674], ["Si", 0.0, 0.3333, 0.1674], ["C", 1.0, 0.5, 0.1812], ["C", 0.1667, 0.8333, 0.1812], ["C", 0.0, 0.0, 0.1812], ["C", 0.1667, 0.3333, 0.1812], ["C", 0.3333, 0.6667, 0.1812], ["C", 0.3333, 0.1667, 0.1812], ["C", 0.5, 0.5, 0.1812], ["C", 0.6667, 0.8333, 0.1812], ["C", 0.5, 1.0, 0.1812], ["C", 0.6667, 0.3333, 0.1812], ["C", 0.8333, 0.6667, 0.1812], ["C", 0.8333, 0.1667, 0.1812], ["Si", 1.0, 0.5, 0.2231], ["Si", 0.1667, 0.8333, 0.2231], ["Si", 0.0, 0.0, 0.2231], ["Si", 0.1667, 0.3333, 0.2231], ["Si", 0.3333, 0.6667, 0.2231], ["Si", 0.3333, 0.1667, 0.2231], ["Si", 0.5, 0.5, 0.2231], ["Si", 0.6667, 0.8333, 0.2231], ["Si", 0.5, 1.0, 0.2231], ["Si", 0.6667, 0.3333, 0.2231], ["Si", 0.8333, 0.6667, 0.2231], ["Si", 0.8333, 0.1667, 0.2231], ["C", 0.1667, 0.6667, 0.2371], ["C", 0.3333, 0.0, 0.2371], ["C", 0.1667, 0.1667, 0.2371], ["C", 0.3333, 0.5, 0.2371], ["C", 0.5, 0.8333, 0.2371], ["C", 0.5, 0.3333, 0.2371], ["C", 0.6667, 0.6667, 0.2371], ["C", 0.8333, 0.0, 0.2371], ["C", 0.6667, 0.1667, 0.2371], ["C", 0.8333, 0.5, 0.2371], ["C", 0.0, 0.8333, 0.2371], ["C", 0.0, 0.3333, 0.2371], ["H", 0.1667, 0.6667, 0.2608], ["H", 0.3333, 0.0, 0.2608], ["H", 0.1667, 0.1667, 0.2608], ["H", 0.3333, 0.5, 0.2608], ["H", 0.5, 0.8333, 0.2608], ["H", 0.5, 0.3333, 0.2608], ["H", 0.6667, 0.6667, 0.2608], ["H", 0.8333, 0.0, 0.2608], ["H", 0.6667, 0.1667, 0.2608], ["H", 0.8333, 0.5, 0.2608], ["H", 0.0, 0.8333, 0.2608], ["H", 0.0, 0.3333, 0.2608], ["Ga", 0.8363, 0.3314, 0.9437], ["Ga", 0.3075, 0.6367, 0.7654], ["O", 0.5401, 0.3247, 0.7477], ["O", 0.8078, 0.336, 0.6926], ["O", 0.3579, 0.3667, 0.9074], ["N", 0.9231, 0.3028, 0.795], ["O", 0.3693, 0.9737, 0.8008], ["O", 0.3368, 0.4798, 0.7535], ["Sc", 0.1779, 0.6696, 0.9383], ["O", 0.3345, 0.9853, 0.7456], ["Ga", 0.5297, 0.7125, 0.9393], ["Ga", 0.9664, 0.4915, 0.7879], ["O", 0.1198, 0.8133, 0.8422], ["Ga", 0.1546, 0.003, 0.9426], ["N", 0.6799, 0.6796, 0.7606], ["O", 0.8849, 0.4684, 0.7471], ["Ga", 0.6665, 0.6534, 0.6741], ["O", 0.2135, 0.8225, 0.9069], ["O", 0.6659, 0.3279, 0.6434], ["O", 0.9985, 0.9922, 0.6432], ["Sc", 0.067, 0.2343, 0.8015], ["Ga", 0.8168, 0.9537, 0.8233], ["N", 0.6993, 0.8413, 0.8554], ["N", 0.8446, 0.569, 0.806], ["O", 0.9838, 0.1404, 0.6913], ["O", 0.0302, 0.5391, 0.853], ["N", 0.1714, 0.6488, 0.7937], ["Ga", 0.8302, 0.5028, 0.6692], ["O", 0.4751, 0.8068, 0.7528], ["O", 0.6791, 0.8521, 0.9636], ["N", 0.1307, 0.438, 0.7], ["Ga", 0.1648, 0.681, 0.6635], ["O", 0.0744, 0.1855, 0.7534], ["O", 0.6264, 0.6566, 0.9117], ["O", 0.8287, 0.829, 0.6882], ["N", 0.3929, 0.8112, 0.8498], ["O", 0.8365, 0.1681, 0.9634], ["Ga", 0.5154, 0.9775, 0.8232], ["N", 0.4369, 0.528, 0.8595], ["N", 0.8213, 0.6534, 0.6461], ["Ga", 0.815, 0.9879, 0.6735], ["Ga", 0.3312, 0.9977, 0.6659], ["O", 0.6527, 0.4766, 0.6911], ["O", 0.1653, 0.8406, 0.9627], ["N", 0.6739, 0.3345, 0.962], ["O", 0.6409, 0.9787, 0.6902], ["Ga", 0.6909, 0.9803, 0.8827], ["O", 0.6637, 0.1488, 0.7444], ["O", 0.6131, 0.0793, 0.8623], ["Ga", 0.5427, 0.4708, 0.8846], ["O", 0.1615, 0.3278, 0.645], ["O", 0.5109, 0.1569, 0.6903], ["N", 0.3311, 0.1676, 0.96], ["Ga", 0.4894, 0.8113, 0.6687], ["N", 0.0177, 0.6598, 0.6923], ["Sc", 0.4139, 0.9248, 0.8903], ["Ga", 0.4955, 0.3192, 0.6705], ["O", 0.5302, 0.8529, 0.9101], ["Ga", 0.7421, 0.1667, 0.7823], ["Ga", 0.3369, 0.3465, 0.9473], ["Ga", 0.5026, 0.1656, 0.9464], ["O", 0.196, 0.6845, 0.7381], ["O", 0.6024, 0.2158, 0.8001], ["Ga", 0.9854, 0.8189, 0.6662], ["O", 0.4897, 0.4861, 0.645], ["O", 0.3137, 0.3307, 0.6952], ["N", 0.8276, 0.1614, 0.6474], ["Ga", 0.4201, 0.1483, 0.7759], ["Ga", 0.0862, 0.0235, 0.7663], ["N", 0.1621, 0.8386, 0.6441], ["Ga", 0.2166, 0.8357, 0.7771], ["Ga", 0.5272, 0.4887, 0.7584], ["N", 0.8943, 0.7089, 0.8804], ["O", 0.8316, 0.6608, 0.9632], ["O", 0.9939, 0.494, 0.6442], ["Ga", 0.8593, 0.7239, 0.7762], ["N", 0.0015, 0.0012, 0.9624], ["N", 0.3411, 0.1676, 0.6467], ["Ga", 0.09, 0.8495, 0.8818], ["Ga", 0.9248, 0.6423, 0.8441], ["O", 0.1759, 0.34, 0.9634], ["N", 0.0513, 0.8337, 0.7577], ["Ga", 0.7024, 0.3291, 0.7287], ["Ga", 0.0363, 0.5294, 0.7192], ["Ga", 0.0054, 0.4185, 0.884], ["O", 0.4939, 0.1294, 0.9068], ["O", 0.001, 0.4979, 0.962], ["Ga", 0.2759, 0.4534, 0.8856], ["O", 0.9123, 0.918, 0.7925], ["N", 0.6745, 0.977, 0.8005], ["Ga", 0.5041, 0.7206, 0.8457], ["O", 0.1557, 0.9718, 0.6934], ["O", 0.6438, 0.4222, 0.9097], ["Ga", 0.988, 0.3032, 0.6719], ["O", 0.4686, 0.6652, 0.8045], ["O", 0.6186, 0.3747, 0.8558], ["N", 0.8328, 0.3057, 0.9032], ["N", 0.3191, 0.6551, 0.6472], ["Ga", 0.6577, 0.3989, 0.815], ["O", 0.0922, 0.3022, 0.8806], ["O", 0.9875, 0.0929, 0.8407], ["O", 0.658, 0.8333, 0.6437], ["Ga", 0.0236, 0.1076, 0.8811], ["Ga", 0.3922, 0.4691, 0.8184], ["Ga", 0.6141, 0.7999, 0.7762], ["Ga", 0.3224, 0.4997, 0.673], ["Ga", 0.8527, 0.0121, 0.945], ["O", 0.1326, 0.027, 0.9], ["Ga", 0.2052, 0.6947, 0.8346], ["O", 0.2057, 0.4079, 0.8185], ["O", 0.4988, 0.9966, 0.6426], ["Sc", 0.4956, 0.9678, 0.7252], ["Ga", 0.6646, 0.1584, 0.6678], ["Ga", 0.1904, 0.3352, 0.7275], ["Sc", 0.159, 0.1461, 0.6729], ["Ga", 0.6722, 0.5148, 0.945], ["O", 0.4993, 0.0083, 0.9641], ["O", 0.4999, 0.6559, 0.689], ["N", 0.8494, 0.9932, 0.9038], ["O", 0.252, 0.1472, 0.7869], ["Ga", 0.1411, 0.8271, 0.7203], ["O", 0.5056, 0.4158, 0.7992], ["O", 0.3455, 0.8537, 0.6902], ["N", 0.505, 0.5184, 0.9616], ["Ga", 0.7809, 0.7887, 0.8881], ["O", 0.3505, 0.6807, 0.9615], ["O", 0.189, 0.5485, 0.905], ["Ga", 0.6578, 0.2735, 0.8856]]}, "definitions": "The barrier for holes is the channel's valence edge less the insulator's, and that for electrons is the insulator's conduction edge less the channel's. By our own rule, the glass's valence edge passes over one filled level for every 20 anions, which in oxides usually puts it 0.2 to 0.7 eV under the highest, and with nitrogen can put it further. Its conduction edge passes over up to as many empty levels that are spread over fewer than ten atoms.", "run_times": ["r²SCAN and HSE06 on the channel's crystal (8 atoms): 8 s on 16 vCPUs (Intel Xeon).", "melt, quench and vibrations of the glass with PET-MAD, 6 runs (129 atoms): 952 to 2,418 s each on 4 vCPUs (AMD EPYC, Intel Xeon).", "r²SCAN relaxation of the glass in the DFT code, 6 runs (129 atoms): 241 to 746 s each on 16 vCPUs (AMD EPYC, Intel Xeon).", "levels of the glass in the DFT code, once with HSE06 and twice with dielectric-dependent PBE0, 6 runs (129 atoms): 669 to 1,073 s each on 16 vCPUs (AMD EPYC, Intel Xeon).", "melt and quench of the insulator on the channel with PET-MAD, 10 runs (296 atoms): 931 to 2,031 s each on 16 vCPUs (AMD EPYC, Intel Xeon).", "r²SCAN relaxation of the stack in the DFT code, 10 runs (392 atoms): 174 to 614 s each on 16 vCPUs (AMD EPYC, Intel Xeon)."]}